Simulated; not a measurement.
{"material": "amorphous Be₀.₉Ga₀.₁O₁.₀₅ on GaN", "family": "amorphous insulators on GaN and silicon carbide", "design": {"channel": "GaN", "host": "Be", "guest": "Ga", "share": 0.1, "nitrogen": 0}, "what": "one periodic stack of amorphous Be₀.₉Ga₀.₁O₁.₀₅ and GaN(0001), with two interfaces", "formula": "Be68Ga128H18N120O89", "method": "Quenched from the melt with the learned potential PET-MAD, and partly relaxed in r²SCAN with the channel's inner planes held. The barriers use this stack's line-up, HSE06 edges for the channel, and dielectric-dependent PBE0 edges for the vibrating glass. The channel is two mirrored halves, whose backs are capped with hydrogen and face each other across a gap.", "check_against_measurements": {"summary": "Barriers for holes were compared with 18 photoemission values from three groups, mostly of simple oxides on GaN. A change of insulator within one group's values was 0.63 eV off, against 1.03 eV for predicting no change, but among the metal oxides alone it was hardly better than predicting no change. Barriers for electrons failed the same check (1.6 eV off, no better than no change), and oxynitrides, the interface's own dipole and the other properties are unchecked.", "properties": {"barrier for holes": {"bar": "missed, with an error in a change of 0.63 eV, where 0.5 was allowed and predicting no change gives 1.03", "least_change_taken_as_resolved": "0.65 eV"}}, "failed": {"barrier for electrons": "an error in a change of 1.63 eV, against a bar of 0.50 and 1.60 for predicting no change"}}, "known_limit": "Against 12 measured cases on GaN and SiC, ten of this method's conduction edges were within about 0.8 eV, as often high as low. MgO's was about 3 eV too low, and that of an oxide of Al and Ti 1.5 eV too high. So a change in the barrier for electrons between insulators was no better than predicting none.", "caveats": ["By our own rule, a cell is partly crystallised if its cations' strongest Bragg peak is over half a perfect crystal's. Glassy ones have 0.15 to 0.4 of it, and some lie between.", "The hybrid's gaps of these glasses can miss those of real films by about 2 eV either way. Silica's is 9.9 eV against a measured 8.9 (Afanas'ev and Stesmans, 2000), and MgO's barriers on GaN are 2.3 eV for holes and 0.1 for electrons, against a measured 1.2 and 2.8 (Supardan and colleagues, 2019)."], "quench_ps": 14.7, "partly_crystallised": false, "strongest_bragg_peak_of_the_cations": 0.265, "barriers_ev": {"electrons": 1.947, "holes": 2.344}, "r2scan_gap_at_one_k_point_ev": 2.387, "largest_force_left_ev_angstrom": 0.11, "structure_from_learned_potential": {"lattice_angstrom": [[9.567, 5.524, 0.0], [-9.567, 5.524, 0.0], [0.0, 0.0, 44.591]], "sites_fractional": [["Ga", 0.9899, 0.4998, 0.6276], ["Ga", 0.1536, 0.8321, 0.6284], ["Ga", 0.9887, 0.995, 0.6306], ["Ga", 0.1568, 0.339, 0.6295], ["Ga", 0.3304, 0.666, 0.6295], ["Ga", 0.328, 0.1697, 0.6277], ["Ga", 0.489, 0.4954, 0.6309], ["Ga", 0.665, 0.8403, 0.6296], ["Ga", 0.4879, 0.998, 0.6264], ["Ga", 0.6579, 0.3322, 0.6289], ["Ga", 0.8239, 0.6637, 0.6295], ["Ga", 0.83, 0.171, 0.6296], ["N", 0.163, 0.6679, 0.6162], ["N", 0.3214, 0.9993, 0.6136], ["N", 0.157, 0.1674, 0.6172], ["N", 0.328, 0.4998, 0.6147], ["N", 0.4956, 0.8332, 0.6144], ["N", 0.4944, 0.3351, 0.614], ["N", 0.6568, 0.6664, 0.6172], ["N", 0.8294, 0.0043, 0.6145], ["N", 0.6592, 0.1654, 0.6157], ["N", 0.8226, 0.499, 0.6135], ["N", 0.988, 0.8303, 0.6139], ["N", 0.9927, 0.335, 0.6131], ["Ga", 0.1666, 0.6669, 0.5714], ["Ga", 0.3315, 0.9999, 0.5703], ["Ga", 0.1647, 0.1666, 0.5719], ["Ga", 0.3329, 0.4998, 0.5712], ["Ga", 0.4997, 0.8328, 0.5709], ["Ga", 0.4998, 0.3341, 0.5708], ["Ga", 0.6652, 0.6664, 0.572], ["Ga", 0.8332, 0.0008, 0.5712], ["Ga", 0.6667, 0.1672, 0.5713], ["Ga", 0.8319, 0.5001, 0.5706], ["Ga", 0.9982, 0.833, 0.5709], ["Ga", 0.9993, 0.3333, 0.5705], ["N", 0.0, 0.5, 0.5566], ["N", 0.1667, 0.8333, 0.5566], ["N", 0.0, 0.0, 0.5566], ["N", 0.1667, 0.3333, 0.5566], ["N", 0.3333, 0.6667, 0.5566], ["N", 0.3333, 0.1667, 0.5566], ["N", 0.5, 0.5, 0.5566], ["N", 0.6667, 0.8333, 0.5566], ["N", 0.5, 0.0, 0.5566], ["N", 0.6667, 0.3333, 0.5566], ["N", 0.8333, 0.6667, 0.5566], ["N", 0.8333, 0.1667, 0.5566], ["Ga", 0.0, 0.5, 0.5127], ["Ga", 0.1667, 0.8333, 0.5127], ["Ga", 0.0, 0.0, 0.5127], ["Ga", 0.1667, 0.3333, 0.5127], ["Ga", 0.3333, 0.6667, 0.5127], ["Ga", 0.3333, 0.1667, 0.5127], ["Ga", 0.5, 0.5, 0.5127], ["Ga", 0.6667, 0.8333, 0.5127], ["Ga", 0.5, 0.0, 0.5127], ["Ga", 0.6667, 0.3333, 0.5127], ["Ga", 0.8333, 0.6667, 0.5127], ["Ga", 0.8333, 0.1667, 0.5127], ["N", 0.1667, 0.6667, 0.4984], ["N", 0.3333, 1.0, 0.4984], ["N", 0.1667, 0.1667, 0.4984], ["N", 0.3333, 0.5, 0.4984], ["N", 0.5, 0.8333, 0.4984], ["N", 0.5, 0.3333, 0.4984], ["N", 0.6667, 0.6667, 0.4984], ["N", 0.8333, 1.0, 0.4984], ["N", 0.6667, 0.1667, 0.4984], ["N", 0.8333, 0.5, 0.4984], ["N", 0.0, 0.8333, 0.4984], ["N", 1.0, 0.3333, 0.4984], ["Ga", 0.1667, 0.6667, 0.4545], ["Ga", 0.3333, 1.0, 0.4545], ["Ga", 0.1667, 0.1667, 0.4545], ["Ga", 0.3333, 0.5, 0.4545], ["Ga", 0.5, 0.8333, 0.4545], ["Ga", 0.5, 0.3333, 0.4545], ["Ga", 0.6667, 0.6667, 0.4545], ["Ga", 0.8333, 1.0, 0.4545], ["Ga", 0.6667, 0.1667, 0.4545], ["Ga", 0.8333, 0.5, 0.4545], ["Ga", 0.0, 0.8333, 0.4545], ["Ga", 1.0, 0.3333, 0.4545], ["N", 0.0, 0.5, 0.4401], ["N", 0.1667, 0.8333, 0.4401], ["N", 0.0, 0.0, 0.4401], ["N", 0.1667, 0.3333, 0.4401], ["N", 0.3333, 0.6667, 0.4401], ["N", 0.3333, 0.1667, 0.4401], ["N", 0.5, 0.5, 0.4401], ["N", 0.6667, 0.8333, 0.4401], ["N", 0.5, 0.0, 0.4401], ["N", 0.6667, 0.3333, 0.4401], ["N", 0.8333, 0.6667, 0.4401], ["N", 0.8333, 0.1667, 0.4401], ["Ga", 0.0, 0.5, 0.3962], ["Ga", 0.1667, 0.8333, 0.3962], ["Ga", 0.0, 0.0, 0.3962], ["Ga", 0.1667, 0.3333, 0.3962], ["Ga", 0.3333, 0.6667, 0.3962], ["Ga", 0.3333, 0.1667, 0.3962], ["Ga", 0.5, 0.5, 0.3962], ["Ga", 0.6667, 0.8333, 0.3962], ["Ga", 0.5, 0.0, 0.3962], ["Ga", 0.6667, 0.3333, 0.3962], ["Ga", 0.8333, 0.6667, 0.3962], ["Ga", 0.8333, 0.1667, 0.3962], ["N", 0.1667, 0.6667, 0.3819], ["N", 0.3333, 1.0, 0.3819], ["N", 0.1667, 0.1667, 0.3819], ["N", 0.3333, 0.5, 0.3819], ["N", 0.5, 0.8333, 0.3819], ["N", 0.5, 0.3333, 0.3819], ["N", 0.6667, 0.6667, 0.3819], ["N", 0.8333, 1.0, 0.3819], ["N", 0.6667, 0.1667, 0.3819], ["N", 0.8333, 0.5, 0.3819], ["N", 0.0, 0.8333, 0.3819], ["N", 1.0, 0.3333, 0.3819], ["H", 0.3333, 1.0, 0.359], ["H", 0.1667, 0.1667, 0.359], ["H", 0.3333, 0.5, 0.359], ["H", 0.5, 0.8333, 0.359], ["H", 0.6667, 0.6667, 0.359], ["H", 0.6667, 0.1667, 0.359], ["H", 0.8333, 0.5, 0.359], ["H", 0.0, 0.8333, 0.359], ["H", 1.0, 0.3333, 0.359], ["Ga", 0.0, 0.4985, 0.0008], ["Ga", 0.1656, 0.829, 0.0017], ["Ga", 0.005, 0.9995, 0.0007], ["Ga", 0.1689, 0.3268, 0.0007], ["Ga", 0.3323, 0.6613, 0.9957], ["Ga", 0.3398, 0.1567, 0.9979], ["Ga", 0.504, 0.501, 0.0013], ["Ga", 0.6737, 0.8309, 1.0], ["Ga", 0.5033, 0.9935, 0.9996], ["Ga", 0.6661, 0.3299, 0.0022], ["Ga", 0.8354, 0.6638, 0.0029], ["Ga", 0.8402, 0.1727, 0.999], ["N", 0.1696, 0.6623, 0.014], ["N", 0.3358, 0.9926, 0.0147], ["N", 0.1753, 0.1622, 0.0141], ["N", 0.3334, 0.4982, 0.013], ["N", 0.5021, 0.8242, 0.0126], ["N", 0.4981, 0.3293, 0.0139], ["N", 0.671, 0.6669, 0.0164], ["N", 0.8372, 0.0035, 0.0134], ["N", 0.6682, 0.1611, 0.0145], ["N", 0.8337, 0.4965, 0.0161], ["N", 0.0006, 0.8329, 0.0158], ["N", 0.0057, 0.3352, 0.0151], ["Ga", 0.1677, 0.6657, 0.0578], ["Ga", 0.3339, 0.9996, 0.0581], ["Ga", 0.1685, 0.166, 0.0579], ["Ga", 0.333, 0.5006, 0.0574], ["Ga", 0.4998, 0.8312, 0.0571], ["Ga", 0.4991, 0.3324, 0.058], ["Ga", 0.6673, 0.6671, 0.0591], ["Ga", 0.8337, 0.0008, 0.0577], ["Ga", 0.667, 0.1652, 0.0581], ["Ga", 0.8336, 0.4996, 0.059], ["Ga", 0.0001, 0.8336, 0.0589], ["Ga", 0.0005, 0.3336, 0.0583], ["N", 0.0, 0.5, 0.0726], ["N", 0.1667, 0.8333, 0.0726], ["N", 0.0, 0.0, 0.0726], ["N", 0.1667, 0.3333, 0.0726], ["N", 0.3333, 0.6667, 0.0726], ["N", 0.3333, 0.1667, 0.0726], ["N", 0.5, 0.5, 0.0726], ["N", 0.6667, 0.8333, 0.0726], ["N", 0.5, 0.0, 0.0726], ["N", 0.6667, 0.3333, 0.0726], ["N", 0.8333, 0.6667, 0.0726], ["N", 0.8333, 0.1667, 0.0726], ["Ga", 0.0, 0.5, 0.1165], ["Ga", 0.1667, 0.8333, 0.1165], ["Ga", 0.0, 0.0, 0.1165], ["Ga", 0.1667, 0.3333, 0.1165], ["Ga", 0.3333, 0.6667, 0.1165], ["Ga", 0.3333, 0.1667, 0.1165], ["Ga", 0.5, 0.5, 0.1165], ["Ga", 0.6667, 0.8333, 0.1165], ["Ga", 0.5, 0.0, 0.1165], ["Ga", 0.6667, 0.3333, 0.1165], ["Ga", 0.8333, 0.6667, 0.1165], ["Ga", 0.8333, 0.1667, 0.1165], ["N", 0.1667, 0.6667, 0.1308], ["N", 0.3333, 1.0, 0.1308], ["N", 0.1667, 0.1667, 0.1308], ["N", 0.3333, 0.5, 0.1308], ["N", 0.5, 0.8333, 0.1308], ["N", 0.5, 0.3333, 0.1308], ["N", 0.6667, 0.6667, 0.1308], ["N", 0.8333, 1.0, 0.1308], ["N", 0.6667, 0.1667, 0.1308], ["N", 0.8333, 0.5, 0.1308], ["N", 0.0, 0.8333, 0.1308], ["N", 1.0, 0.3333, 0.1308], ["Ga", 0.1667, 0.6667, 0.1747], ["Ga", 0.3333, 1.0, 0.1747], ["Ga", 0.1667, 0.1667, 0.1747], ["Ga", 0.3333, 0.5, 0.1747], ["Ga", 0.5, 0.8333, 0.1747], ["Ga", 0.5, 0.3333, 0.1747], ["Ga", 0.6667, 0.6667, 0.1747], ["Ga", 0.8333, 1.0, 0.1747], ["Ga", 0.6667, 0.1667, 0.1747], ["Ga", 0.8333, 0.5, 0.1747], ["Ga", 0.0, 0.8333, 0.1747], ["Ga", 1.0, 0.3333, 0.1747], ["N", 0.0, 0.5, 0.1891], ["N", 0.1667, 0.8333, 0.1891], ["N", 0.0, 0.0, 0.1891], ["N", 0.1667, 0.3333, 0.1891], ["N", 0.3333, 0.6667, 0.1891], ["N", 0.3333, 0.1667, 0.1891], ["N", 0.5, 0.5, 0.1891], ["N", 0.6667, 0.8333, 0.1891], ["N", 0.5, 0.0, 0.1891], ["N", 0.6667, 0.3333, 0.1891], ["N", 0.8333, 0.6667, 0.1891], ["N", 0.8333, 0.1667, 0.1891], ["Ga", 0.0, 0.5, 0.233], ["Ga", 0.1667, 0.8333, 0.233], ["Ga", 0.0, 0.0, 0.233], ["Ga", 0.1667, 0.3333, 0.233], ["Ga", 0.3333, 0.6667, 0.233], ["Ga", 0.3333, 0.1667, 0.233], ["Ga", 0.5, 0.5, 0.233], ["Ga", 0.6667, 0.8333, 0.233], ["Ga", 0.5, 0.0, 0.233], ["Ga", 0.6667, 0.3333, 0.233], ["Ga", 0.8333, 0.6667, 0.233], ["Ga", 0.8333, 0.1667, 0.233], ["N", 0.1667, 0.6667, 0.2473], ["N", 0.3333, 1.0, 0.2473], ["N", 0.1667, 0.1667, 0.2473], ["N", 0.3333, 0.5, 0.2473], ["N", 0.5, 0.8333, 0.2473], ["N", 0.5, 0.3333, 0.2473], ["N", 0.6667, 0.6667, 0.2473], ["N", 0.8333, 1.0, 0.2473], ["N", 0.6667, 0.1667, 0.2473], ["N", 0.8333, 0.5, 0.2473], ["N", 0.0, 0.8333, 0.2473], ["N", 1.0, 0.3333, 0.2473], ["H", 0.3333, 1.0, 0.2702], ["H", 0.1667, 0.1667, 0.2702], ["H", 0.3333, 0.5, 0.2702], ["H", 0.5, 0.8333, 0.2702], ["H", 0.6667, 0.6667, 0.2702], ["H", 0.6667, 0.1667, 0.2702], ["H", 0.8333, 0.5, 0.2702], ["H", 0.0, 0.8333, 0.2702], ["H", 1.0, 0.3333, 0.2702], ["O", 0.1033, 0.2188, 0.8212], ["Be", 0.0271, 0.2962, 0.9426], ["Ga", 0.4427, 0.8648, 0.8292], ["O", 0.0543, 0.687, 0.8067], ["O", 0.9601, 0.3586, 0.7165], ["O", 0.6647, 0.2468, 0.8605], ["O", 0.6943, 0.0261, 0.7648], ["Be", 0.1937, 0.8605, 0.7394], ["O", 0.4662, 0.9398, 0.8691], ["Ga", 0.0746, 0.3277, 0.7413], ["O", 0.4208, 0.6396, 0.7316], ["Be", 0.8489, 0.0731, 0.9052], ["Be", 0.3416, 0.3995, 0.8906], ["Be", 0.5859, 0.9622, 0.893], ["Be", 0.982, 0.444, 0.8504], ["Be", 0.1147, 0.1548, 0.9429], ["Be", 0.8306, 0.9781, 0.6862], ["Be", 0.9448, 0.5205, 0.7984], ["Be", 0.3869, 0.1429, 0.7403], ["Be", 0.3279, 0.4994, 0.7505], ["O", 0.8313, 0.1027, 0.8168], ["O", 0.6024, 0.8639, 0.8178], ["Be", 0.6731, 0.8088, 0.9224], ["Be", 0.8727, 0.9228, 0.9438], ["O", 0.9455, 0.4736, 0.6674], ["O", 0.1826, 0.8225, 0.8642], ["Be", 0.9686, 0.8177, 0.6824], ["Be", 0.5681, 0.6609, 0.7411], ["O", 0.6433, 0.587, 0.7271], ["Be", 0.7057, 0.3024, 0.8283], ["Be", 0.5998, 0.4359, 0.7388], ["O", 0.244, 0.3829, 0.7246], ["O", 0.7246, 0.8271, 0.9588], ["O", 0.4994, 0.6839, 0.8616], ["O", 0.1129, 0.7882, 0.9627], ["O", 0.2173, 0.1702, 0.917], ["O", 0.4889, 0.362, 0.9239], ["Be", 0.1738, 0.0245, 0.7816], ["O", 0.789, 0.4714, 0.7149], ["O", 0.514, 0.1344, 0.9106], ["Be", 0.7074, 0.5343, 0.7964], ["O", 0.3007, 0.4838, 0.8305], ["O", 0.6809, 0.2177, 0.7999], ["O", 0.3765, 0.6705, 0.6707], ["O", 0.3846, 0.4463, 0.7762], ["O", 0.9294, 0.7811, 0.7169], ["O", 0.6831, 0.1826, 0.7151], ["O", 0.6619, 0.6558, 0.9159], ["Be", 0.9682, 0.6565, 0.9516], ["O", 0.0133, 0.4372, 0.8164], ["O", 0.4976, 0.1071, 0.7592], ["O", 0.4373, 0.9565, 0.6665], ["Be", 0.9762, 0.1929, 0.803], ["O", 0.8332, 0.6597, 0.9608], ["Be", 0.8145, 0.1768, 0.7035], ["Be", 0.5806, 0.516, 0.8548], ["O", 0.778, 0.857, 0.8497], ["O", 0.5422, 0.827, 0.9141], ["O", 0.5935, 0.5779, 0.8218], ["O", 0.9203, 0.7725, 0.8862], ["Be", 0.474, 0.3201, 0.6834], ["Be", 0.4233, 0.8273, 0.9399], ["Ga", 0.2556, 0.9843, 0.8406], ["O", 0.8455, 0.06, 0.7156], ["O", 0.1309, 0.8593, 0.669], ["O", 0.041, 0.6614, 0.9163], ["Ga", 0.3044, 0.9952, 0.683], ["Be", 0.8202, 0.4938, 0.6786], ["O", 0.3833, 0.5253, 0.9129], ["O", 0.3616, 0.125, 0.9574], ["Be", 0.1196, 0.6984, 0.8385], ["O", 0.8778, 0.2342, 0.9591], ["Be", 0.3117, 0.8212, 0.8861], ["Be", 0.7908, 0.6334, 0.7124], ["O", 0.4448, 0.4005, 0.8678], ["Be", 0.989, 0.4999, 0.923], ["Be", 0.7557, 0.9615, 0.8316], ["O", 0.2843, 0.9999, 0.7228], ["O", 0.3211, 0.6716, 0.953], ["O", 0.381, 0.1357, 0.8609], ["O", 0.4903, 0.9663, 0.9591], ["O", 0.1897, 0.5115, 0.7649], ["O", 0.2208, 0.7382, 0.7394], ["Be", 0.0746, 0.0783, 0.8351], ["Be", 0.9897, 0.7524, 0.7872], ["O", 0.8695, 0.2032, 0.6696], ["Ga", 0.1985, 0.5309, 0.8054], ["O", 0.5053, 0.2934, 0.7187], ["Be", 0.4297, 0.9751, 0.7804], ["Be", 0.9714, 0.8765, 0.7438], ["O", 0.2875, 0.1555, 0.7659], ["O", 0.7181, 0.5432, 0.8691], ["Be", 0.0244, 0.7175, 0.8841], ["Be", 0.7791, 0.7884, 0.7737], ["O", 0.8264, 0.925, 0.9105], ["Be", 0.894, 0.4442, 0.7323], ["Be", 0.1983, 0.3338, 0.8424], ["Be", 0.0566, 0.3317, 0.8929], ["O", 0.0383, 0.0425, 0.8679], ["O", 0.9832, 0.5839, 0.8595], ["O", 0.2717, 0.6892, 0.8313], ["Be", 0.5067, 0.5124, 0.9296], ["O", 0.8149, 0.3674, 0.9137], ["Be", 0.9902, 0.3652, 0.6792], ["Be", 0.3885, 0.7737, 0.7423], ["Be", 0.5983, 0.0554, 0.7377], ["O", 0.6493, 0.3558, 0.6703], ["O", 0.6809, 0.3142, 0.9621], ["O", 0.9373, 0.9418, 0.6704], ["O", 0.6755, 0.8888, 0.6705], ["Be", 0.1208, 0.6032, 0.7547], ["O", 0.147, 0.397, 0.6684], ["O", 0.8389, 0.6489, 0.6711], ["O", 0.1485, 0.2927, 0.9604], ["Be", 0.6505, 0.2983, 0.7049], ["Be", 0.8303, 0.545, 0.8495], ["Be", 0.4216, 0.0345, 0.9383], ["Be", 0.451, 0.682, 0.8949], ["O", 0.131, 0.9995, 0.8158], ["Be", 0.1153, 0.1614, 0.8918], ["Be", 0.1741, 0.7804, 0.9335], ["O", 0.9565, 0.502, 0.9597], ["Be", 0.8467, 0.0431, 0.7508], ["Ga", 0.5037, 0.8499, 0.6857], ["O", 0.623, 0.4021, 0.7718], ["O", 0.3603, 0.1722, 0.6687], ["O", 0.4341, 0.8367, 0.7764], ["Ga", 0.6265, 0.3165, 0.9233], ["O", 0.3172, 0.874, 0.9197], ["O", 0.6302, 0.7546, 0.7683], ["O", 0.9997, 0.1867, 0.9133], ["Be", 0.5119, 0.129, 0.8746], ["Be", 0.7406, 0.123, 0.7929], ["O", 0.0959, 0.442, 0.9207], ["Be", 0.3375, 0.6193, 0.8551], ["O", 0.0095, 0.0129, 0.9589], ["Be", 0.6986, 0.6632, 0.9521], ["Be", 0.5914, 0.8648, 0.7791], ["Be", 0.358, 0.2147, 0.9309], ["O", 0.398, 0.3079, 0.8159], ["Be", 0.623, 0.7359, 0.8381], ["Be", 0.4095, 0.2748, 0.848], ["O", 0.7892, 0.4693, 0.8185], ["Be", 0.8992, 0.8972, 0.8755], ["O", 0.1871, 0.3235, 0.8768], ["O", 0.5456, 0.5564, 0.9628], ["O", 0.8919, 0.9321, 0.7614], ["O", 0.4977, 0.9037, 0.7231], ["Be", 0.3527, 0.2938, 0.783], ["Be", 0.8257, 0.3397, 0.9509], ["Be", 0.7865, 0.2517, 0.883], ["O", 0.9617, 0.5199, 0.7619], ["O", 0.4433, 0.4442, 0.6718], ["O", 0.7327, 0.0897, 0.8922], ["O", 0.3742, 0.972, 0.8122], ["Be", 0.7692, 0.6588, 0.8926], ["O", 0.8288, 0.6882, 0.785], ["O", 0.9684, 0.1985, 0.7681], ["Be", 0.6004, 0.2516, 0.7765], ["O", 0.2956, 0.6627, 0.8883], ["Be", 0.4343, 0.4709, 0.8105], ["Be", 0.2618, 0.563, 0.9235], ["O", 0.9447, 0.3242, 0.8706], ["O", 0.0943, 0.877, 0.7639], ["Ga", 0.3189, 0.4939, 0.6899]]}, "structure_after_r2scan": {"lattice_angstrom": [[9.567, 5.524, 0.0], [-9.567, 5.524, 0.0], [0.0, 0.0, 44.591]], "sites_fractional": [["Ga", 0.9923, 0.5004, 0.6276], ["Ga", 0.1559, 0.8326, 0.6285], ["Ga", 0.9904, 0.9946, 0.6307], ["Ga", 0.1583, 0.3389, 0.6297], ["Ga", 0.3324, 0.6662, 0.6296], ["Ga", 0.3295, 0.1697, 0.628], ["Ga", 0.4904, 0.4952, 0.6308], ["Ga", 0.6662, 0.8395, 0.6297], ["Ga", 0.4898, 0.9978, 0.6266], ["Ga", 0.6594, 0.3321, 0.6289], ["Ga", 0.8255, 0.6633, 0.6295], ["Ga", 0.832, 0.1712, 0.6295], ["N", 0.1651, 0.6685, 0.6162], ["N", 0.3236, 0.9998, 0.6137], ["N", 0.1584, 0.1673, 0.6173], ["N", 0.3293, 0.4997, 0.6147], ["N", 0.4973, 0.8333, 0.6145], ["N", 0.4957, 0.3349, 0.6141], ["N", 0.6586, 0.6661, 0.6173], ["N", 0.8308, 0.0037, 0.6147], ["N", 0.6608, 0.1655, 0.6157], ["N", 0.8246, 0.4988, 0.6137], ["N", 0.9898, 0.83, 0.614], ["N", 0.9946, 0.3356, 0.6132], ["Ga", 0.1668, 0.667, 0.5715], ["Ga", 0.3316, 0.9999, 0.5705], ["Ga", 0.1646, 0.1666, 0.572], ["Ga", 0.333, 0.4998, 0.5713], ["Ga", 0.4999, 0.8328, 0.571], ["Ga", 0.4999, 0.3342, 0.5708], ["Ga", 0.6653, 0.6663, 0.5721], ["Ga", 0.8333, 0.0008, 0.5713], ["Ga", 0.6668, 0.1672, 0.5713], ["Ga", 0.832, 0.5001, 0.5707], ["Ga", 0.9983, 0.8329, 0.5709], ["Ga", 0.9994, 0.3334, 0.5705], ["N", 0.0, 0.5, 0.5566], ["N", 0.1667, 0.8333, 0.5566], ["N", 0.0, 0.0, 0.5566], ["N", 0.1667, 0.3333, 0.5566], ["N", 0.3333, 0.6667, 0.5566], ["N", 0.3333, 0.1667, 0.5566], ["N", 0.5, 0.5, 0.5566], ["N", 0.6667, 0.8333, 0.5566], ["N", 0.5, 0.0, 0.5566], ["N", 0.6667, 0.3333, 0.5566], ["N", 0.8333, 0.6667, 0.5566], ["N", 0.8333, 0.1667, 0.5566], ["Ga", 0.0, 0.5, 0.5127], ["Ga", 0.1667, 0.8333, 0.5127], ["Ga", 0.0, 0.0, 0.5127], ["Ga", 0.1667, 0.3333, 0.5127], ["Ga", 0.3333, 0.6667, 0.5127], ["Ga", 0.3333, 0.1667, 0.5127], ["Ga", 0.5, 0.5, 0.5127], ["Ga", 0.6667, 0.8333, 0.5127], ["Ga", 0.5, 0.0, 0.5127], ["Ga", 0.6667, 0.3333, 0.5127], ["Ga", 0.8333, 0.6667, 0.5127], ["Ga", 0.8333, 0.1667, 0.5127], ["N", 0.1667, 0.6667, 0.4984], ["N", 0.3333, 1.0, 0.4984], ["N", 0.1667, 0.1667, 0.4984], ["N", 0.3333, 0.5, 0.4984], ["N", 0.5, 0.8333, 0.4984], ["N", 0.5, 0.3333, 0.4984], ["N", 0.6667, 0.6667, 0.4984], ["N", 0.8333, 1.0, 0.4984], ["N", 0.6667, 0.1667, 0.4984], ["N", 0.8333, 0.5, 0.4984], ["N", 0.0, 0.8333, 0.4984], ["N", 1.0, 0.3333, 0.4984], ["Ga", 0.1667, 0.6667, 0.4545], ["Ga", 0.3333, 1.0, 0.4545], ["Ga", 0.1667, 0.1667, 0.4545], ["Ga", 0.3333, 0.5, 0.4545], ["Ga", 0.5, 0.8333, 0.4545], ["Ga", 0.5, 0.3333, 0.4545], ["Ga", 0.6667, 0.6667, 0.4545], ["Ga", 0.8333, 1.0, 0.4545], ["Ga", 0.6667, 0.1667, 0.4545], ["Ga", 0.8333, 0.5, 0.4545], ["Ga", 0.0, 0.8333, 0.4545], ["Ga", 1.0, 0.3333, 0.4545], ["N", 0.0, 0.5, 0.4401], ["N", 0.1667, 0.8333, 0.4401], ["N", 0.0, 0.0, 0.4401], ["N", 0.1667, 0.3333, 0.4401], ["N", 0.3333, 0.6667, 0.4401], ["N", 0.3333, 0.1667, 0.4401], ["N", 0.5, 0.5, 0.4401], ["N", 0.6667, 0.8333, 0.4401], ["N", 0.5, 0.0, 0.4401], ["N", 0.6667, 0.3333, 0.4401], ["N", 0.8333, 0.6667, 0.4401], ["N", 0.8333, 0.1667, 0.4401], ["Ga", 0.0, 0.5, 0.3962], ["Ga", 0.1667, 0.8333, 0.3962], ["Ga", 0.0, 0.0, 0.3962], ["Ga", 0.1667, 0.3333, 0.3962], ["Ga", 0.3333, 0.6667, 0.3962], ["Ga", 0.3333, 0.1667, 0.3962], ["Ga", 0.5, 0.5, 0.3962], ["Ga", 0.6667, 0.8333, 0.3962], ["Ga", 0.5, 0.0, 0.3962], ["Ga", 0.6667, 0.3333, 0.3962], ["Ga", 0.8333, 0.6667, 0.3962], ["Ga", 0.8333, 0.1667, 0.3962], ["N", 0.1667, 0.6667, 0.3819], ["N", 0.3333, 1.0, 0.3819], ["N", 0.1667, 0.1667, 0.3819], ["N", 0.3333, 0.5, 0.3819], ["N", 0.5, 0.8333, 0.3819], ["N", 0.5, 0.3333, 0.3819], ["N", 0.6667, 0.6667, 0.3819], ["N", 0.8333, 1.0, 0.3819], ["N", 0.6667, 0.1667, 0.3819], ["N", 0.8333, 0.5, 0.3819], ["N", 0.0, 0.8333, 0.3819], ["N", 1.0, 0.3333, 0.3819], ["H", 0.3333, 1.0, 0.359], ["H", 0.1667, 0.1667, 0.359], ["H", 0.3333, 0.5, 0.359], ["H", 0.5, 0.8333, 0.359], ["H", 0.6667, 0.6667, 0.359], ["H", 0.6667, 0.1667, 0.359], ["H", 0.8333, 0.5, 0.359], ["H", 0.0, 0.8333, 0.359], ["H", 1.0, 0.3333, 0.359], ["Ga", 0.0031, 0.5012, 0.0008], ["Ga", 0.1688, 0.8317, 0.0016], ["Ga", 0.0087, 0.0025, 0.0008], ["Ga", 0.1716, 0.3292, 0.0008], ["Ga", 0.3353, 0.6642, 0.9956], ["Ga", 0.3432, 0.1591, 0.9978], ["Ga", 0.5072, 0.5041, 0.0012], ["Ga", 0.6773, 0.8341, 0.0], ["Ga", 0.5064, 0.996, 0.9995], ["Ga", 0.6691, 0.3322, 0.0019], ["Ga", 0.8386, 0.6661, 0.0028], ["Ga", 0.8429, 0.1752, 0.9989], ["N", 0.1727, 0.665, 0.0139], ["N", 0.339, 0.9951, 0.0145], ["N", 0.1787, 0.165, 0.0141], ["N", 0.3364, 0.5009, 0.0129], ["N", 0.5051, 0.8268, 0.0126], ["N", 0.5013, 0.3322, 0.0136], ["N", 0.6745, 0.6698, 0.0162], ["N", 0.8408, 0.0064, 0.0133], ["N", 0.6711, 0.1636, 0.0144], ["N", 0.8364, 0.4987, 0.016], ["N", 0.0036, 0.8355, 0.0156], ["N", 0.0083, 0.3375, 0.015], ["Ga", 0.1678, 0.6658, 0.0578], ["Ga", 0.3341, 0.9997, 0.058], ["Ga", 0.1687, 0.1662, 0.0579], ["Ga", 0.3331, 0.5008, 0.0573], ["Ga", 0.4999, 0.8314, 0.0571], ["Ga", 0.4992, 0.3326, 0.0579], ["Ga", 0.6677, 0.6674, 0.059], ["Ga", 0.8339, 0.0011, 0.0577], ["Ga", 0.6672, 0.1653, 0.058], ["Ga", 0.8338, 0.4998, 0.059], ["Ga", 0.0003, 0.8338, 0.0588], ["Ga", 0.0007, 0.3339, 0.0583], ["N", 0.0, 0.5, 0.0726], ["N", 0.1667, 0.8333, 0.0726], ["N", 0.0, 0.0, 0.0726], ["N", 0.1667, 0.3333, 0.0726], ["N", 0.3333, 0.6667, 0.0726], ["N", 0.3333, 0.1667, 0.0726], ["N", 0.5, 0.5, 0.0726], ["N", 0.6667, 0.8333, 0.0726], ["N", 0.5, 0.0, 0.0726], ["N", 0.6667, 0.3333, 0.0726], ["N", 0.8333, 0.6667, 0.0726], ["N", 0.8333, 0.1667, 0.0726], ["Ga", 0.0, 0.5, 0.1165], ["Ga", 0.1667, 0.8333, 0.1165], ["Ga", 0.0, 0.0, 0.1165], ["Ga", 0.1667, 0.3333, 0.1165], ["Ga", 0.3333, 0.6667, 0.1165], ["Ga", 0.3333, 0.1667, 0.1165], ["Ga", 0.5, 0.5, 0.1165], ["Ga", 0.6667, 0.8333, 0.1165], ["Ga", 0.5, 0.0, 0.1165], ["Ga", 0.6667, 0.3333, 0.1165], ["Ga", 0.8333, 0.6667, 0.1165], ["Ga", 0.8333, 0.1667, 0.1165], ["N", 0.1667, 0.6667, 0.1308], ["N", 0.3333, 1.0, 0.1308], ["N", 0.1667, 0.1667, 0.1308], ["N", 0.3333, 0.5, 0.1308], ["N", 0.5, 0.8333, 0.1308], ["N", 0.5, 0.3333, 0.1308], ["N", 0.6667, 0.6667, 0.1308], ["N", 0.8333, 1.0, 0.1308], ["N", 0.6667, 0.1667, 0.1308], ["N", 0.8333, 0.5, 0.1308], ["N", 0.0, 0.8333, 0.1308], ["N", 1.0, 0.3333, 0.1308], ["Ga", 0.1667, 0.6667, 0.1747], ["Ga", 0.3333, 1.0, 0.1747], ["Ga", 0.1667, 0.1667, 0.1747], ["Ga", 0.3333, 0.5, 0.1747], ["Ga", 0.5, 0.8333, 0.1747], ["Ga", 0.5, 0.3333, 0.1747], ["Ga", 0.6667, 0.6667, 0.1747], ["Ga", 0.8333, 1.0, 0.1747], ["Ga", 0.6667, 0.1667, 0.1747], ["Ga", 0.8333, 0.5, 0.1747], ["Ga", 0.0, 0.8333, 0.1747], ["Ga", 1.0, 0.3333, 0.1747], ["N", 0.0, 0.5, 0.1891], ["N", 0.1667, 0.8333, 0.1891], ["N", 0.0, 0.0, 0.1891], ["N", 0.1667, 0.3333, 0.1891], ["N", 0.3333, 0.6667, 0.1891], ["N", 0.3333, 0.1667, 0.1891], ["N", 0.5, 0.5, 0.1891], ["N", 0.6667, 0.8333, 0.1891], ["N", 0.5, 0.0, 0.1891], ["N", 0.6667, 0.3333, 0.1891], ["N", 0.8333, 0.6667, 0.1891], ["N", 0.8333, 0.1667, 0.1891], ["Ga", 0.0, 0.5, 0.233], ["Ga", 0.1667, 0.8333, 0.233], ["Ga", 0.0, 0.0, 0.233], ["Ga", 0.1667, 0.3333, 0.233], ["Ga", 0.3333, 0.6667, 0.233], ["Ga", 0.3333, 0.1667, 0.233], ["Ga", 0.5, 0.5, 0.233], ["Ga", 0.6667, 0.8333, 0.233], ["Ga", 0.5, 0.0, 0.233], ["Ga", 0.6667, 0.3333, 0.233], ["Ga", 0.8333, 0.6667, 0.233], ["Ga", 0.8333, 0.1667, 0.233], ["N", 0.1667, 0.6667, 0.2473], ["N", 0.3333, 1.0, 0.2473], ["N", 0.1667, 0.1667, 0.2473], ["N", 0.3333, 0.5, 0.2473], ["N", 0.5, 0.8333, 0.2473], ["N", 0.5, 0.3333, 0.2473], ["N", 0.6667, 0.6667, 0.2473], ["N", 0.8333, 1.0, 0.2473], ["N", 0.6667, 0.1667, 0.2473], ["N", 0.8333, 0.5, 0.2473], ["N", 0.0, 0.8333, 0.2473], ["N", 1.0, 0.3333, 0.2473], ["H", 0.3333, 1.0, 0.2702], ["H", 0.1667, 0.1667, 0.2702], ["H", 0.3333, 0.5, 0.2702], ["H", 0.5, 0.8333, 0.2702], ["H", 0.6667, 0.6667, 0.2702], ["H", 0.6667, 0.1667, 0.2702], ["H", 0.8333, 0.5, 0.2702], ["H", 0.0, 0.8333, 0.2702], ["H", 1.0, 0.3333, 0.2702], ["O", 0.1098, 0.2218, 0.8209], ["Be", 0.0318, 0.2992, 0.9426], ["Ga", 0.4487, 0.8675, 0.8287], ["O", 0.0595, 0.69, 0.8067], ["O", 0.9644, 0.3603, 0.7163], ["O", 0.67, 0.2495, 0.8603], ["O", 0.6997, 0.0282, 0.7647], ["Be", 0.1955, 0.8602, 0.7388], ["O", 0.4725, 0.9422, 0.8687], ["Ga", 0.0785, 0.3277, 0.7408], ["O", 0.4236, 0.64, 0.7314], ["Be", 0.8553, 0.0769, 0.9049], ["Be", 0.3486, 0.4029, 0.8901], ["Be", 0.5921, 0.9651, 0.8925], ["Be", 0.9883, 0.4475, 0.8502], ["Be", 0.1206, 0.1587, 0.9428], ["Be", 0.8331, 0.9757, 0.6863], ["Be", 0.9511, 0.5233, 0.7983], ["Be", 0.3913, 0.143, 0.7402], ["Be", 0.3316, 0.4995, 0.7501], ["O", 0.838, 0.105, 0.8166], ["O", 0.6088, 0.8669, 0.8174], ["Be", 0.6792, 0.8134, 0.9223], ["Be", 0.8783, 0.9263, 0.9438], ["O", 0.9495, 0.4757, 0.6676], ["O", 0.1883, 0.8255, 0.864], ["Be", 0.9719, 0.817, 0.6824], ["Be", 0.5712, 0.6617, 0.7407], ["O", 0.6466, 0.5874, 0.727], ["Be", 0.7108, 0.3048, 0.8281], ["Be", 0.6039, 0.4369, 0.7388], ["O", 0.2482, 0.3822, 0.7244], ["O", 0.7298, 0.8311, 0.9588], ["O", 0.5062, 0.687, 0.8614], ["O", 0.118, 0.7914, 0.9625], ["O", 0.2229, 0.1744, 0.9167], ["O", 0.4945, 0.365, 0.9236], ["Be", 0.1776, 0.0269, 0.7813], ["O", 0.7936, 0.4729, 0.7147], ["O", 0.5187, 0.1362, 0.9103], ["Be", 0.7135, 0.5361, 0.7961], ["O", 0.3073, 0.4871, 0.8301], ["O", 0.6872, 0.2198, 0.7997], ["O", 0.3783, 0.6704, 0.6709], ["O", 0.3905, 0.4484, 0.7758], ["O", 0.9335, 0.781, 0.717], ["O", 0.6889, 0.1854, 0.7152], ["O", 0.668, 0.6605, 0.9159], ["Be", 0.9734, 0.6599, 0.9513], ["O", 0.0203, 0.4409, 0.8163], ["O", 0.5031, 0.1086, 0.759], ["O", 0.4417, 0.9577, 0.6668], ["Be", 0.9826, 0.1955, 0.8025], ["O", 0.8385, 0.6636, 0.9606], ["Be", 0.8189, 0.1779, 0.7032], ["Be", 0.5872, 0.5182, 0.8545], ["O", 0.7848, 0.8599, 0.8496], ["O", 0.5477, 0.8303, 0.9139], ["O", 0.5998, 0.5809, 0.8217], ["O", 0.9267, 0.7761, 0.8862], ["Be", 0.4769, 0.3202, 0.6834], ["Be", 0.4284, 0.8301, 0.9397], ["Ga", 0.261, 0.9869, 0.8401], ["O", 0.8492, 0.0607, 0.7153], ["O", 0.1341, 0.8587, 0.6692], ["O", 0.0471, 0.6646, 0.9161], ["Ga", 0.3077, 0.9953, 0.683], ["Be", 0.8233, 0.4943, 0.6783], ["O", 0.3897, 0.5284, 0.9126], ["O", 0.3662, 0.1279, 0.9571], ["Be", 0.126, 0.7019, 0.8382], ["O", 0.8821, 0.2369, 0.9589], ["Be", 0.318, 0.8242, 0.8856], ["Be", 0.7941, 0.6341, 0.7123], ["O", 0.4514, 0.4026, 0.8675], ["Be", 0.9945, 0.5027, 0.9228], ["Be", 0.7621, 0.9638, 0.8314], ["O", 0.2884, 0.0002, 0.7227], ["O", 0.3257, 0.6745, 0.9527], ["O", 0.386, 0.1377, 0.8607], ["O", 0.4947, 0.9688, 0.9589], ["O", 0.1936, 0.512, 0.7646], ["O", 0.2241, 0.7386, 0.739], ["Be", 0.0802, 0.0811, 0.8347], ["Be", 0.9952, 0.7556, 0.7872], ["O", 0.8729, 0.2053, 0.6694], ["Ga", 0.205, 0.5341, 0.805], ["O", 0.5098, 0.2947, 0.7187], ["Be", 0.4343, 0.9764, 0.78], ["Be", 0.9759, 0.8775, 0.7436], ["O", 0.293, 0.1577, 0.7657], ["O", 0.7243, 0.547, 0.8692], ["Be", 0.0309, 0.7212, 0.884], ["Be", 0.7833, 0.7895, 0.7731], ["O", 0.8329, 0.9292, 0.9105], ["Be", 0.8986, 0.4458, 0.7321], ["Be", 0.2046, 0.3376, 0.8419], ["Be", 0.0627, 0.3355, 0.8926], ["O", 0.0453, 0.0468, 0.8677], ["O", 0.9895, 0.5872, 0.8594], ["O", 0.2777, 0.6921, 0.831], ["Be", 0.5128, 0.5154, 0.9294], ["O", 0.8206, 0.3704, 0.9136], ["Be", 0.9939, 0.3667, 0.6791], ["Be", 0.3922, 0.7748, 0.7422], ["Be", 0.6033, 0.0567, 0.7374], ["O", 0.6525, 0.3566, 0.6702], ["O", 0.686, 0.3175, 0.9619], ["O", 0.9414, 0.9415, 0.6706], ["O", 0.6778, 0.8867, 0.6708], ["Be", 0.1247, 0.6034, 0.7542], ["O", 0.15, 0.397, 0.6686], ["O", 0.8417, 0.6489, 0.671], ["O", 0.1531, 0.2961, 0.9603], ["Be", 0.6547, 0.2998, 0.7048], ["Be", 0.8364, 0.5483, 0.8496], ["Be", 0.4267, 0.0373, 0.938], ["Be", 0.4576, 0.6853, 0.8945], ["O", 0.1353, 0.0013, 0.8155], ["Be", 0.1216, 0.1661, 0.8915], ["Be", 0.1798, 0.7844, 0.9332], ["O", 0.9613, 0.5052, 0.9595], ["Be", 0.8514, 0.0444, 0.7505], ["Ga", 0.5063, 0.8492, 0.6857], ["O", 0.6291, 0.4032, 0.7717], ["O", 0.3625, 0.1723, 0.6689], ["O", 0.4391, 0.8382, 0.7762], ["Ga", 0.6316, 0.3185, 0.923], ["O", 0.323, 0.8767, 0.9193], ["O", 0.6346, 0.7567, 0.7677], ["O", 0.0056, 0.1908, 0.913], ["Be", 0.517, 0.1314, 0.8743], ["Be", 0.7467, 0.1248, 0.7927], ["O", 0.1015, 0.4448, 0.9205], ["Be", 0.3449, 0.623, 0.8545], ["O", 0.0148, 0.0173, 0.9589], ["Be", 0.7038, 0.6672, 0.9521], ["Be", 0.5963, 0.8669, 0.7787], ["Be", 0.3637, 0.2178, 0.9305], ["O", 0.4053, 0.3105, 0.8157], ["Be", 0.6296, 0.7393, 0.8378], ["Be", 0.4173, 0.2773, 0.8477], ["O", 0.7956, 0.4721, 0.8186], ["Be", 0.9064, 0.9011, 0.8753], ["O", 0.1939, 0.3281, 0.8765], ["O", 0.5506, 0.5595, 0.9626], ["O", 0.8966, 0.9336, 0.7611], ["O", 0.5025, 0.9048, 0.723], ["Be", 0.3597, 0.2962, 0.7828], ["Be", 0.8308, 0.3429, 0.9508], ["Be", 0.7919, 0.255, 0.8828], ["O", 0.9658, 0.5211, 0.7617], ["O", 0.4473, 0.4445, 0.6718], ["O", 0.7386, 0.0931, 0.8923], ["O", 0.3799, 0.9746, 0.8119], ["Be", 0.7752, 0.6632, 0.8925], ["O", 0.834, 0.6913, 0.7853], ["O", 0.9726, 0.2, 0.7678], ["Be", 0.6057, 0.2526, 0.7763], ["O", 0.302, 0.6655, 0.8878], ["Be", 0.4412, 0.4732, 0.8101], ["Be", 0.2674, 0.5656, 0.9232], ["O", 0.9508, 0.3286, 0.8706], ["O", 0.0992, 0.879, 0.7637], ["Ga", 0.3224, 0.4939, 0.6898]]}, "definitions": "The barrier for holes is the channel's valence edge less the insulator's, and that for electrons is the insulator's conduction edge less the channel's. By our own rule, the glass's valence edge passes over one filled level for every 20 anions, which in oxides usually puts it 0.2 to 0.7 eV under the highest, and with nitrogen can put it further. Its conduction edge passes over up to as many empty levels that are spread over fewer than ten atoms.", "run_times": ["r²SCAN and HSE06 on the channel's crystal (4 atoms): 11 s on 16 vCPUs (Intel Xeon).", "melt, quench and vibrations of the glass with PET-MAD, 6 runs (156 atoms): 3,368 to 5,011 s each on 4 vCPUs (AMD EPYC).", "r²SCAN relaxation of the glass in the DFT code, 6 runs (156 atoms): 132 to 543 s each on 16 vCPUs (AMD EPYC, Intel Xeon).", "levels of the glass in the DFT code, once with HSE06 and twice with dielectric-dependent PBE0, 6 runs (156 atoms): 239 to 537 s each on 16 vCPUs (AMD EPYC, Intel Xeon).", "melt and quench of the insulator on the channel with PET-MAD, 10 runs (333 atoms): 905 to 2,586 s each on 16 vCPUs (AMD EPYC, Intel Xeon).", "r²SCAN relaxation of the stack in the DFT code, 10 runs (423 atoms): 280 to 641 s each on 16 vCPUs (AMD EPYC, Intel Xeon)."]}